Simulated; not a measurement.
{"formula": "Ni4BP", "space_group": "P4/mmm", "property": "plasma frequency and Fermi velocity", "method": {"name": "r²SCAN", "program": "The DFT code and BoltzTraP2 26.3.1", "known_error": "In our tests on 28 metals, its plasma frequencies missed the measured ones by 13% in the median and were mostly too high, most of all in the magnets Fe and FeSn, at 1.7 and 2.6 times the measured."}, "notes": ["BoltzTraP2 interpolated the bands from 1869 irreducible k-points. The sums over the Fermi surface are at 300 K, without spin–orbit coupling. The plasma frequency is Drude's, unscreened. All electrons are taken to have one mean free path λ, which isn't calculated. Correlations that make electrons heavier are left out."], "structure": {"cell": {"a": 3.5, "c": 5.144}, "sites": [["Ni", "4i", 0, 0.5, 0.2339], ["B", "1a", 0, 0, 0], ["P", "1d", 0.5, 0.5, 0.5]], "relaxed_in": "r²SCAN", "starting_structure": "a calculated one from the Alexandria database"}, "values": {"plasma_frequency_eV": 5.63, "rms_fermi_velocity_1e5_m_per_s": 5.06, "resistivity_times_mean_free_path_1e-16_ohm_m2": 8.95, "lowest_plasma_frequency_eV": 5.18, "highest_plasma_frequency_eV": 6.44, "resistivity_times_mean_free_path_along_best_axis_1e-16_ohm_m2": 6.59, "resistivity_times_mean_free_path_along_worst_axis_1e-16_ohm_m2": 10.9}, "ground_state": {"method": "r²SCAN", "program": "dft", "energy_above_hull_meV_per_atom": 58, "magnetic_order": "none"}, "notes_on_the_results": {"notes": ["The plasma frequency is 5.18 eV in the ab plane and 6.44 along c, with a root mean square of 5.63. On their own k-mesh, these sums have 0.50 states per eV and atom at the Fermi level.", "The resistivity times λ is 10.9 × 10⁻¹⁶ Ω m² in the ab plane and 6.59 along c, with a harmonic mean of 8.95."]}, "run_times": {"this_property": ["r²SCAN single point with band energies, 5 runs (6 atoms, 640 k-points): from 9 s (bands at 126 k-points) to 18 s (bands at 320 k-points) on 4 vCPUs (AMD EPYC), summing to 67 s.", "r²SCAN single point with band energies, 3 runs (6 atoms, 640 k-points): from 7 s (bands at 715 k-points) to 9 s (bands at 934 k-points) on 16 vCPUs (AMD EPYC), summing to 25 s.", "BoltzTraP2, band interpolation and Boltzmann transport, 4 runs (6 atoms, 6 bands): from 13 s (126 irreducible k-points) to 49 s (1,869 irreducible k-points) on 4 vCPUs (AMD EPYC), summing to 95 s.", "Together these used 17 vCPU-minutes."]}}